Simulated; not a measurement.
{"formula": "MgZr3As4", "space_group": "Cmmm", "property": "plasma frequency and Fermi velocity", "method": {"name": "r²SCAN", "program": "The DFT code and BoltzTraP2 26.3.1", "known_error": "In our tests on 28 metals, its plasma frequencies missed the measured ones by 13% in the median and were mostly too high, most of all in the magnets Fe and FeSn, at 1.7 and 2.6 times the measured."}, "notes": ["BoltzTraP2 interpolated the bands from 4069 irreducible k-points. The sums over the Fermi surface are at 300 K, without spin–orbit coupling. The plasma frequency is Drude's, unscreened. All electrons are taken to have one mean free path λ, which isn't calculated. Correlations that make electrons heavier are left out."], "values": {"plasma_frequency_eV": 4.15, "rms_fermi_velocity_1e5_m_per_s": 5.69, "resistivity_times_mean_free_path_1e-16_ohm_m2": 17.2, "lowest_plasma_frequency_eV": 3.98, "highest_plasma_frequency_eV": 4.36, "resistivity_times_mean_free_path_along_best_axis_1e-16_ohm_m2": 15.4, "resistivity_times_mean_free_path_along_worst_axis_1e-16_ohm_m2": 18.8}, "structure": {"cell": {"a": 7.749, "b": 10.96, "c": 3.853}, "sites": [["Mg", "2a", 0, 0, 0], ["Zr", "2b", 0.5, 0, 0], ["Zr", "4f", 0.25, 0.25, 0.5], ["As", "4h", 0.2478, 0, 0.5], ["As", "4i", 0, 0.2491, 0]], "relaxed_in": "r²SCAN", "starting_structure": "a calculated one from the Alexandria database"}, "ground_state": {"method": "r²SCAN", "program": "dft", "energy_above_hull_meV_per_atom": 33, "magnetic_order": "none"}, "notes_on_the_results": {"notes": ["The plasma frequency is 4.36 eV along b, 4.09 along c and 3.98 along a, with a root mean square of 4.15. On their own k-mesh, these sums have 0.42 states per eV and atom at the Fermi level.", "The resistivity times λ is 15.4 × 10⁻¹⁶ Ω m² along b, 18.0 along c and 18.8 along a, with a harmonic mean of 17.2."]}, "run_times": {"this_property": ["r²SCAN single point with band energies (8 atoms, 250 k-points, bands at 80 k-points): 19 s on 4 vCPUs (AMD EPYC).", "r²SCAN single point with band energies, 9 runs (8 atoms, 250 k-points): from 9 s (bands at 504 k-points) to 44 s (bands at 2,034 k-points) on 16 vCPUs (AMD EPYC), summing to 2.9 min.", "BoltzTraP2, band interpolation and Boltzmann transport, 4 runs (8 atoms, 7 bands): from 4 s (80 irreducible k-points) to 16 s (1,458 irreducible k-points) on 4 vCPUs (AMD EPYC), summing to 31 s.", "BoltzTraP2, band interpolation and Boltzmann transport (8 atoms, 7 bands, 4,069 irreducible k-points): 70 s on 32 vCPUs (AMD EPYC).", "Together these used 87 vCPU-minutes."]}}